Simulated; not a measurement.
{"formula": "SmZrF7", "space_group": "P2_1", "property": "large polarons", "method": {"name": "r²SCAN, by Fröhlich's model and Feynman's solution of it, from the band masses, the Born charges and the vibrations at Γ", "program": "our DFT code", "known_error": "In our tests on six simple semiconductors and halides, the electrons' coupling lay within 20% of the value that follows from measurements in five (listed by Devreese, arXiv:cond-mat/0004497) and was half of it in CuCl (whose measured phonon we took from memory), and holes, edges of d or f bands and compounds of Pb, Bi or Po weren't tested; none of those tests used our PAW files with 4f in the core."}, "notes": ["With 4f held in the core, the band edges are those of the other electrons, and the real crystal may have a 4f level between them.", "Masses are in electron masses, at the polar phonons' energy from each band edge, and α is the Fröhlich coupling. The model leaves out short-range forces, which can trap a carrier whatever its α.", "Here k is in the reciprocal vectors of the cell that is given.", "The remaining notes are on the crystal's structure and ground state.", "Sm is calculated as trivalent, with its 4f electrons held in the core, so their moment and levels are left out. Its PAW file is pslibrary's, regenerated with an added f projector that was set by agreement with VASP.", "Sm's empty 4f level may really lie below the conduction band, and narrow the gap.", "The gap in r²SCAN is usually too narrow, unless a real 4f level lies inside it."], "caution": "Some of these results are doubtful; see the notes after them.", "structure": {"cell": {"a": 6.164, "b": 5.81, "c": 8.331, "beta": 102.7}, "sites": [["Sm", "2a", 0.155, 0, 0.1873], ["Zr", "2a", 0.3128, 0.9908, 0.7249], ["F", "2a", 0.0666, 0.2231, 0.711], ["F", "2a", 0.0526, 0.3098, 0.0247], ["F", "2a", 0.1014, 0.7215, 0.7088], ["F", "2a", 0.2637, -0.0015, 0.4786], ["F", "2a", 0.3579, 0.9856, 0.9715], ["F", "2a", 0.4484, 0.2519, 0.2676], ["F", "2a", 0.4418, 0.728, 0.2551]], "relaxed_in": "r²SCAN", "starting_structure": "a measured one from the Crystallography Open Database"}, "values": {"electron_frohlich_coupling": 10.4, "electron_polaron_binding_meV": null, "electron_polaron_mass_m_e": null, "hole_frohlich_coupling": 25.8, "hole_polaron_binding_meV": null, "hole_polaron_mass_m_e": null, "mean_longitudinal_polar_phonon_meV": 51}, "ground_state": {"method": "r²SCAN", "program": "our DFT code", "energy_above_hull_meV_per_atom": 27, "magnetic_order_without_4f_moments": "none"}, "notes_on_the_results": {"notes": ["ε∞ is 2.22 and ε₀ is 7.44, and 1/ε∞ − 1/ε₀, as a mean over directions, is 0.315. The longitudinal polar modes that screen most lie between 27 and 78 meV.", "Electrons, at Γ: the conductivity mass is 3.3, and α uses ⟨√m⟩² = 3.9, over 2 bands. Summed over the polar modes, α is 10.43, and with a mean phonon of 52 meV the length √(ħ/2mω) is 4.3 Å. The polaron is bound by 746 meV, and its mass is 2400. With the band's anisotropy, the coupling is taken to add to the polaron's mass as α = 14.68 would in a round band. The bands' mixing, which is left out, would make the polaron heavier. By direction and band, the masses run from about 1.9 to 250 or more, so one mass stands for them only roughly. The polaron's binding and mass count as no value, since so strongly coupled a carrier may well trap itself and hop, which a large polaron's model doesn't describe.", "Holes, at the zone-boundary point k = (0.5, 0, −0.5): the conductivity mass is 14, and α uses ⟨√m⟩² = 24. Summed over the polar modes, α is 25.82, and with a mean phonon of 52 meV the length √(ħ/2mω) is 1.8 Å. The polaron is bound by 3810 meV, and its mass is 540000. With the band's anisotropy, the coupling is taken to add to the polaron's mass as α = 37.81 would in a round band. By direction and band, the masses run from about 5.4 to 310 or more, so one mass stands for them only roughly. The polaron's binding and mass count as no value, since so strongly coupled a carrier may well trap itself and hop, which a large polaron's model doesn't describe. At Γ the valence bands are within 0.02 eV of this edge, which a parabola with that conductivity mass wouldn't be, so the holes' values are rough.", "The remaining notes are on the crystal's structure and ground state.", "Another structure of this formula, one from the Materials Project in space group P2_1/c, lies 5 meV per atom below the crystal."]}, "run_times": {"this_property": ["Our DFT code, r²SCAN DFPT Γ-point phonons, permittivity and Born charges with their ground state (18 atoms, 36 k-points): 78 s on one H100 GPU.", "Our DFT code, r²SCAN single point with band energies, 2 runs (18 atoms, 36 k-points, bands at 105 k-points): 19 to 20 s each on 16 vCPUs (AMD EPYC).", "Together these used 10 vCPU-minutes and 78 s of an H100."]}}